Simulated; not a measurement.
{"formula": "Co2S3", "space_group": "P-31c", "property": "magnetic ground state among collinear orders", "method": {"name": "r²SCAN", "program": "dft", "known_error": "On metals of V to Ni other than oxides and halides in our tests, it told rightly whether a magnet has a net moment or is an antiferromagnet in 82 of 96, made strong magnets' net moments 14% too large on average, and gave moments to 13 of 22 that have no magnetic order. Its competing phases and elements may have used any of our builds. Put on one zero, their energies agreed within 0.13 meV per atom in nine of ten, but about one magnetic run in fifty ended in another state."}, "notes": ["The moments are spins alone, and a site's is that within a sphere whose radius is about 0.4 of its atom's shortest bond.", "A label such as Co2 counts that element's sites, in the structure's order.", "Plain r²SCAN's moments in the antiferromagnetic metals that we tested were about right where the measured ones are large, but 1 to 2 μB too high where those are about 2 μB or less. Plain r²SCAN also gives moments, small or large, to many metals that have no magnetic order.", "Without a U, r²SCAN can turn an insulating sulfide or selenide with moments into a metal, as r²SCAN did GaV₄S₈ in our tests, though most such metals had no gap in HSE06 either."], "caution": "Some of these results are doubtful; see the notes after them.", "values": {"magnetic_order": "antiferromagnetic", "kind_of_order_is_decided_in_this_method": false, "net_moment_μB_per_formula_unit": 0.0, "site_moments_μB": {"Co2": [1.93, -1.93], "Co3": [0.08, -0.08]}, "list_of_orders": [{"order": "parallel spins", "energy_meV_per_magnetic_atom": 0}, {"order": "the ground state's order (spins opposed in none of the Co2–Co2 pairs at 5.81 Å and all at 6.09 Å)", "energy_meV_per_magnetic_atom": 1.7}, {"order": "spins opposed in 2/3 of the Co2–Co2 pairs at 5.81 Å and 2/3 at 6.09 Å", "energy_meV_per_magnetic_atom": 5.9}, {"order": "no moments", "energy_meV_per_magnetic_atom": 282}]}, "structure": {"cell": {"a": 5.816, "c": 10.138}, "sites": [["Co", "2b", 0, 0, 0], ["Co", "2c", "1/3", "2/3", 0.25], ["Co", "4f", "1/3", "2/3", 0.5093], ["S", "12i", 0.0078, 0.3374, 0.1131]], "relaxed_in": "r²SCAN", "starting_structure": "a guess, made by putting other elements into a known structure and scaling its cell"}, "ground_state": {"method": "r²SCAN", "program": "dft", "energy_above_hull_meV_per_atom": 56}, "notes_on_the_results": {"notes": ["By their coarse meshes of k-points, the list's energies can be several meV off.", "Another structure of this formula, one from the Materials Project in space group R-3c, lies 32 meV per atom below the crystal.", "The magnetic order is undecided, since the lowest states are too close to rank with confidence. One of them has a net moment of 1.1 μB per formula unit, and the values are for another. Spins are parallel out to 5.82 Å, and opposed in all of the Co2–Co2 pairs at 6.08 Å and in all at 8.41 Å. The spins form alternating (001) layers, 5.1 Å apart.", "This is the lowest state found from 22 collinear starts. The list's distances and energies, per magnetic atom, are from rougher runs with fewer k-points, on the structure relaxed from parallel spins. With the two compared states relaxed and with the full k-points, this state lies 1.0 meV per magnetic atom below parallel spins. The atoms that count as magnetic here are 1/4 of the Co."]}}